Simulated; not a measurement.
{"formula": "Ni2MnSb", "space_group": "Fm-3m", "property": "phonon-limited electrical resistivity", "method": {"name": "An attempt at harmonic phonons and their coupling to each spin's electrons by linear response in PBEsol, without spin–orbit coupling", "program": "dft", "known_error": "It leaves out magnons and disorder of the spins, and in our tests it gave 0.24 to 0.79 times the measured resistivities of seven magnets that are ordered at 300 K, and Fe's current a polarisation of 21%, against 77% measured in a film (arXiv:2412.20531)."}, "notes": ["It's in PBEsol since we don't run r²SCAN's linear response on magnets.", "The remaining notes are on the crystal's structure and ground state.", "r²SCAN can give a metal moments that are too large, or that the real one lacks, and can choose the wrong order."], "structure": {"cell": {"a": 6.029}, "sites": [["Ni", "8c", 0.25, 0.25, 0.25], ["Mn", "4a", 0, 0, 0], ["Sb", "4b", 0.5, 0.5, 0.5]], "relaxed_in": "r²SCAN", "starting_structure": "a measured one from the Crystallography Open Database"}, "values": {"resistivity_300K_microohm_cm": null}, "measured": ["The measured Curie temperature of its Mn atoms is 365 K (quoted by Şaşıoğlu et al., arXiv:cond-mat/0504685, 2005)."], "ground_state": {"method": "r²SCAN", "program": "dft", "energy_above_hull_meV_per_atom": 109, "magnetic_order": "ferromagnetic"}, "notes_on_the_results": {"notes": ["No value is given. In PBEsol it has an imaginary harmonic phonon, of 5.5i meV at q = (0.67, 0.67, 0) in the reciprocal axes of the cell that is given. In this magnetic order the crystal may distort, or be held by its atoms' own motion, or the functional may be wrong. In that phonon, Ni has 71% of the atoms' mean square displacement, Sb 19% and Mn 10%. Of the mean square motion between Ni and its nearest neighbours (Mn and Sb), 4% is along the bonds and the rest across them. The run stops at the first phonon past about 2.5i meV, so any that it hadn't reached may be more strongly imaginary. For the linear response, the crystal was first relaxed again in PBEsol, where its volume is 3.1% smaller. The moments within its atoms' spheres are 12% below the ground state's, and its net moment is 3.87 μB per formula unit, against the ground state's 4.33."]}, "run_times": {"this_property": ["PBEsol single point (4 atoms, 6×6×6 k-mesh, spin-polarised): 3 s on 4 vCPUs (AMD EPYC 9R45).", "PBEsol relaxation (4 atoms, 9×9×9 k-mesh, spin-polarised, 5 steps): 7 s on 4 vCPUs (Intel Xeon 6975P-C).", "PBEsol relaxation (4 atoms, 16×16×16 k-mesh, spin-polarised, 5 steps): 4 s on 16 vCPUs (AMD EPYC).", "PBEsol DFPT electron–phonon coupling with its ground state and Boltzmann resistivity, stopped early after an imaginary phonon (4 atoms, 9×9×9 k-mesh, 3×3×3 q-mesh, spin-polarised): 4.1 min on 16 vCPUs (Intel Xeon).", "Together these used 68 vCPU-minutes."]}}